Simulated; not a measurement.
{"formula": "BiScS3", "space_group": "P2_1/m", "property": "surface energy and band edges", "of": {"face": "(1 0 -2)", "termination": "S (out of ScS), with BiS at 1.83 Å, Sc (out of ScS) at 1.99 Å and S at 2.35 Å beneath it as cut"}, "method": {"name": "r²SCAN+rVV10 on a slab, with HSE06 for the band edges that are marked so", "program": "dft", "known_error": "In our tests on ten faces, ionisation energies were on average 0.4 eV off in HSE06 and 0.8 in r²SCAN, and up to 1.1 and 1.7 too low (MgO), and seven faces' affinities 0.3 and 0.4 eV off on average, and up to 0.9 and 1.2; the surface energy is untested."}, "notes": ["The cut isn't flat, but goes round some atoms.", "The cut breaks 3.6 Bi–S (2.87 Å) and 3.6 Sc–S (2.53 Å) bonds per nm², for the two new faces together.", "The slab is bare and stoichiometric. A learned potential (PET-OMat) chose its cut and starting positions, from which r²SCAN+rVV10 relaxed it, with its middle held. A reconstruction may have been missed.", "The remaining notes are on the crystal's structure and ground state.", "Without spin–orbit coupling, the gap in r²SCAN+rVV10 of a compound of Pb, Bi or Po can be far wider than the real one, as it is in PbTe and Bi₂Te₃.", "With spin–orbit coupling a gap in r²SCAN+rVV10 is usually too narrow, so it needn't be nearer the real one than the gap without."], "values": {"surface_energy_J_per_m2": 0.49, "ionisation_energy_eV": 6.11, "electron_affinity_eV": 4.78, "ionisation_energy_hse06_eV": 6.34, "electron_affinity_hse06_eV": 4.53, "gap_at_face_eV": 1.34, "tensile_surface_stress_averaged_over_directions_N_per_m": 0.4, "outer_atoms_move_out_from_slab_middle_A": {"S": 0.25}}, "structure": {"cell": {"a": 6.365, "b": 3.831, "c": 10.6, "beta": 103.85}, "sites": [["Bi", "2e", 0.1316, 0.25, 0.1599], ["Sc", "2e", 0.2622, 0.25, 0.5174], ["S", "2e", 0.5184, 0.25, 0.3557], ["S", "2e", 0.7262, 0.25, 0.9698], ["S", "2e", 0.9536, 0.25, 0.6301]], "relaxed_in": "r²SCAN+rVV10", "starting_structure": "a calculated one from the Alexandria database", "slab": {"atoms": 50, "thickness_A": 22.6, "surface_cell": {"a": 3.83, "b": 14.48, "gamma": 90.0}}}, "ground_state": {"method": "r²SCAN+rVV10", "program": "dft", "energy_above_hull_meV_per_atom": 50, "magnetic_order": "none"}, "notes_on_the_results": {"notes": ["The values leave out spin–orbit coupling, which takes the crystal's gap from 1.34 to 1.05 eV, and can move both band edges.", "Another cut of this face gives 0.45 J/m²."]}, "run_times": {"this_property": ["The learned potential PET-OMat, first guess at the structure, which DFT may not use (10 atoms): 11 s on 4 vCPUs (AMD EPYC).", "The learned potential PET-OMat, screening and relaxations of candidate slabs, 3 runs (at most 128 atoms): from 37 s (1 face) to 2.8 min (13 faces) on 16 vCPUs (AMD EPYC), summing to 4.3 min.", "r²SCAN+rVV10 relaxation in a fixed cell, 8 runs (cell with vacuum): from 15 s (20 atoms, 15 k-points, 7 steps) to 45 s (50 atoms, 10 k-points, 7 steps) on 16 vCPUs (AMD EPYC), summing to 4.0 min.", "r²SCAN+rVV10 single point, 9 runs (cell with vacuum): from 11 s (30 atoms, 8 k-points) to 37 s (50 atoms, 12 k-points) on 16 vCPUs (AMD EPYC), summing to 3.1 min.", "r²SCAN+rVV10 single point, 6 runs: from 13 s (10 atoms, 60 k-points) to 24 s (20 atoms, 8 k-points, cell with vacuum) on 4 vCPUs (AMD EPYC), summing to 1.7 min.", "r²SCAN+rVV10 single point with band energies, 4 runs (cell with vacuum): from 22 s (30 atoms, 24 k-points, bands at 26 k-points) to 1.8 min (50 atoms, 12 k-points, bands at 21 k-points) on 16 vCPUs (AMD EPYC), summing to 3.9 min.", "r²SCAN+rVV10 single point with band energies, 2 runs (10 atoms, bands at 1 k-point): 13 s (32 k-points) and 16 s (60 k-points) on 4 vCPUs (AMD EPYC).", "HSE06 single point with band energies (10 atoms, 60 k-points, bands at 1 k-point): 20 s on 16 vCPUs (AMD EPYC).", "HSE06 single point, 4 runs (cell with vacuum): from 2.8 min (20 atoms, 8 k-points) to 18 min (30 atoms, 8 k-points) on 16 vCPUs (AMD EPYC), summing to 37 min.", "Together these used 14 vCPU-hours.", "These runs were for 4 cuts of its faces together."]}}